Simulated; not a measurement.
{"formula": "Na2ThSnSe4", "space_group": "P2/m", "property": "effective masses", "method": {"name": "r²SCAN+rVV10 without spin–orbit coupling or phonons, as the bare bands' conductivity masses, averaged over each edge's carriers at 300 K", "program": "The DFT code and BoltzTraP2 26.3.1", "known_error": "We have no test on the bands of thorium, whose masses depend strongly on the functional."}, "notes": ["A carrier's mass is the harmonic mean over directions.", "The distance to the next band is the least at one k-point, among the states within 0.1 eV of the edge.", "In reality an actinide's 5f bands are much changed by spin–orbit coupling and by correlation, which are left out, so the figures for any edge that is made of them are only a rough guide.", "Coordinates of k are in the reciprocal axes of the conventional cell.", "The remaining notes are on the crystal's structure and ground state.", "The gap in r²SCAN+rVV10 is typically 20 to 30% too narrow, by our tests."], "structure": {"cell": {"a": 7.192, "b": 4.272, "c": 7.459, "beta": 109.41}, "sites": [["Na", "1a", 0, 0, 0], ["Na", "1f", 0, 0.5, 0.5], ["Th", "1e", 0.5, 0.5, 0], ["Sn", "1g", 0.5, 0, 0.5], ["Se", "2m", 0.2619, 0, 0.7608], ["Se", "2n", 0.2618, 0.5, 0.2427]], "relaxed_in": "r²SCAN+rVV10", "starting_structure": "a calculated one from the Alexandria database"}, "values": {"electron_mass_mₑ": 0.96, "electron_masses_by_direction_mₑ": {"along b": 0.65, "at 3° from [101]": 0.7, "along [10−1]": 6.5}, "electron_density_of_states_mass_mₑ": 1.3, "effective_density_of_conduction_states_at_300_K_per_cm3": 3.6e+19, "conduction_bottom_at": "Γ", "distance_to_the_next_conduction_band_eV": 0.47, "hole_mass_mₑ": 0.76, "hole_masses_by_direction_mₑ": {"at 7° from the normal to the ab plane": 0.33, "along b": 1.5, "at 7° from a": 3.8}, "hole_density_of_states_mass_mₑ": 2.3, "effective_density_of_valence_states_at_300_K_per_cm3": 8.5e+19, "valence_top_at": "near k = (0, 0.06, 0.5)", "distance_to_the_next_valence_band_eV": 1.25}, "ground_state": {"method": "r²SCAN+rVV10", "program": "dft", "energy_above_hull_meV_per_atom": 32, "magnetic_order": "none"}, "run_times": {"this_property": ["r²SCAN+rVV10 single point with band energies, 2 runs (8 atoms, 48 k-points): 9 s (bands at 1 k-point) and 28 s (bands at 72 k-points) on 4 vCPUs (Intel Xeon).", "r²SCAN+rVV10 single point with band energies, 4 runs (8 atoms, 48 k-points): from 11 s (bands at 267 k-points) to 16 s (bands at 320 k-points) on 16 vCPUs (Intel Xeon), summing to 56 s.", "BoltzTraP2, band interpolation and Boltzmann transport (8 atoms, 3 bands, 588 irreducible k-points): 8 s on 4 vCPUs (AMD EPYC).", "Together these used 18 vCPU-minutes."]}}